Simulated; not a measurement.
{"formula": "MnCoSi2", "space_group": "P2_1", "property": "magnetic ground state among collinear orders", "method": {"name": "r²SCAN", "program": "dft", "known_error": "On metals of V to Ni other than oxides and halides in our tests, it told rightly whether a magnet has a net moment or is an antiferromagnet in 82 of 96, made strong magnets' net moments 14% too large on average, and gave moments to 13 of 22 that have no magnetic order. Its competing phases and elements may have used one too. Put on one zero, their energies agreed within 0.13 meV per atom in nine of ten, but about one magnetic run in fifty ended in another state."}, "notes": ["The moments are spins alone, and a site's is that within a sphere whose radius is about 0.4 of its atom's shortest bond.", "A label such as Si1 counts that element's sites, in the structure's order.", "Moments that are too large can reverse the polarisation's sign, as they do in iron.", "r²SCAN puts the magnetic metals Cr, Fe and Co too low in energy beside many of their compounds, so one that has been made can seem unstable, most of all where that element is among its competing phases.", "In our tests r²SCAN made most magnetic metals' net moments too large, a few by over half. A weak moment can be several times too large, and even a large one may not be real."], "caution": "Some of these results are doubtful; see the notes after them.", "values": {"magnetic_order": "ferromagnetic", "kind_of_order_is_decided_in_this_method": true, "net_moment_μB_per_formula_unit": 2.05, "magnetisation_T": 0.54, "site_moments_μB": {"Mn": 1.79, "Co": 0.45, "Si1": -0.06, "Si2": -0.06}, "spin_polarisation_at_fermi_level_percent": -68, "list_of_orders": [{"order": "parallel spins", "energy_meV_per_magnetic_atom": 0}, {"order": "spins opposed in none of the Mn–Mn pairs at 2.69 Å, all of the Co–Co pairs at 2.73 Å, 1/4 of the Co–Mn pairs at 2.76 Å and all at 4.00 Å", "energy_meV_per_magnetic_atom": 27}, {"order": "spins opposed in none of the Mn–Mn pairs at 2.69 Å, none of the Co–Co pairs at 2.73 Å, half of the Co–Mn pairs at 2.76 Å and none at 4.00 Å", "energy_meV_per_magnetic_atom": 33}, {"order": "spins opposed in all of the Mn–Mn pairs at 2.69 Å, none of the Co–Co pairs at 2.73 Å, 1/4 of the Co–Mn pairs at 2.76 Å and all at 4.00 Å (0.9 μB on Mn and 0.7 μB on Co)", "energy_meV_per_magnetic_atom": 116}]}, "structure": {"cell": {"a": 4.487, "b": 4.431, "c": 4.471, "beta": 89.49}, "sites": [["Mn", "2a", 0.1052, 0, 0.366], ["Co", "2a", 0.3911, 0.2194, 0.86], ["Si", "2a", 0.0955, 0.5155, 0.1481], ["Si", "2a", 0.4092, 0.7029, 0.6601]], "relaxed_in": "r²SCAN", "starting_structure": "a calculated one from the Materials Project"}, "ground_state": {"method": "r²SCAN", "program": "dft", "energy_above_hull_meV_per_atom": 51}, "notes_on_the_results": {"notes": ["By their coarse meshes of k-points, the list's energies can be several meV off.", "The polarisation is averaged over about 0.1 eV, and is negative since it favours the minority spin.", "This is the lowest state found from 23 collinear starts. The list's distances and energies, per Mn, are from rougher runs with fewer k-points, on the structure relaxed from parallel spins. With the two compared states relaxed and with the full k-points, the best other state lies 16.6 meV per Mn higher. The list leaves out further states, from +50 up."]}}